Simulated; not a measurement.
{"formula": "RbH2PO3", "space_group": "P2_1/c", "property": "point defect", "of": {"defect": "Rb vacancy", "site": ["Rb", "4e", 0.3992, 0.2408, 0.4875]}, "method": {"name": "r²SCAN supercell at one k-point, searched from several starting structures in PBEsol, corrected for its size, and set against HSE06's band edges", "program": "VASP 6.6.1, with our DFT code for the band edges and the permittivity, and pydefect 0.10.1 for the correction", "known_error": "This sort of defect wasn't checked systematically, but donors' levels deeper than 0.1 eV were 0.4 eV from measured ones on average, and anion vacancies' 0.6 eV, and localised holes were up to 0.8 eV too deep; formation energies were 0.5 eV off for Schottky and Frenkel pairs, nearly all in halides, and a like calculation of neutral oxygen vacancies was 0.8 eV off."}, "notes": ["The remaining notes are on the crystal's structure and ground state.", "The gap in r²SCAN is typically 20 to 30% too narrow, by our tests."], "caution": "Some of these results are doubtful; see the notes after them.", "values": {"host_band_gap_eV": 8.1, "stable_charges": [0, -1], "further_charges_may_be_stable": true, "transition_levels": [{"charges": "0/-1", "above_valence_band_eV": 2.39, "below_conduction_band_eV": 5.71, "kind": "hole localised at the defect"}], "formation_energy_with_fermi_level_at_valence_band_top_eV": {"0": 2.97, "-1": 5.36}, "formation_energy_with_fermi_level_in_mid_gap_eV": 1.31, "growth_for_these_energies": {"chemical_potentials_from_elements_at_0_K_eV": {"Rb": -1.93}, "in_equilibrium_with": ["solid PH₃ from our own calculations", "solid Rb₂HPO₃ (structure by analogy)", "solid RbH₂PO₄ from the Materials Project", "solid RbPO₃ from the Materials Project"]}, "unpaired_electrons": {"0": 1, "-1": 0}, "capture_of_a_carrier": {"charge_before": 0, "captures": "electron", "zero_phonon_line_eV": 5.71, "relaxation_energy_eV": 1.68, "mean_phonon_energy_meV": 91, "huang_rhys_factor": null, "classical_barrier_to_nonradiative_capture_eV": 2.42, "emission_peak_if_radiative_eV": 4.03, "emission_width_at_300_K_eV": 0.95}}, "structure": {"cell": {"a": 7.547, "b": 8.695, "c": 12.535, "beta": 102.59}, "sites": [["Rb", "4e", 0.0531, 0.0192, 0.2305], ["Rb", "4e", 0.3992, 0.2408, 0.4875], ["H", "4e", 0.1945, 0.5906, 0.0187], ["H", "4e", 0.2676, 0.5916, 0.5487], ["H", "4e", 0.2357, 0.1505, 0.6931], ["H", "4e", 0.3704, 0.6384, 0.2444], ["P", "4e", 0.0719, 0.715, 0.0027], ["P", "4e", 0.4738, 0.5022, 0.2529], ["O", "4e", -0.0008, 0.7368, 0.1036], ["O", "4e", 0.062, 0.1891, 0.604], ["O", "4e", 0.1943, 0.6436, 0.4815], ["O", "4e", 0.3297, 0.1291, 0.7612], ["O", "4e", 0.395, 0.0052, 0.1374], ["O", "4e", 0.4497, 0.5149, 0.847]], "relaxed_in": "r²SCAN", "starting_structure": "a measured one from the Crystallography Open Database"}, "ground_state": {"method": "r²SCAN", "program": "our DFT code", "energy_above_hull_meV_per_atom": 4, "magnetic_order": "none"}, "notes_on_the_results": {"notes": ["Charges from +1 to −1 were calculated, in a supercell of 112 atoms whose images lie 11.5 Å apart. There, at one mean-value k-point, away from Γ, VASP relaxed six defect structures with PBEsol, and then, with r²SCAN, the best at each charge that the defect held. A relaxation stops, often at its first step in the second functional, once it is predicted to gain under 4 meV more in the first or 8 meV in the second, and that gain is counted. One that runs out of steps may have up to 50 meV left. The size correction (after Kumagai and Oba) uses a static permittivity of 4.7 to 5.6 by axis. Of two sites it is on the one that is lowest at a charge of −1, by 0.01 eV in PBEsol. Its other charges were started only there, and on another site its levels may differ.", "Aligned by the mean electrostatic potential, HSE06's valence-band top lies 0.77 eV below r²SCAN's, and its conduction-band bottom 0.25 eV above r²SCAN's, whose gap is 7.08 eV with the supercell's settings. Unless it is said below, a deep level stays put while those edges move, so its depth changes by that edge's shift.", "At the level (0/−1) the hole is localised on a single O (one with 1 P and 2 Rb neighbours). Its energy is taken from the orbital that it empties, in the distorted cell with that orbital filled, since r²SCAN would spread it out, and moves with the valence-band top from r²SCAN to HSE06. It isn't known whether the defect can turn positive, since no starting structure put a second hole into the first one's distortion.", "At a charge of −1, its 8 nearest O (at first 2.90 to 3.35 Å away) move by up to 0.3 Å outwards, and its 5 nearest H (at first 3.02 to 3.35 Å away) move about 0.05 Å inwards. At a charge of 0 the defect has the localised hole. 68% of its orbital is on one O, with 30% in all on two more O nearby. The first O's bond to P, of 1.49 Å, lengthens by 0.07 Å, and its 2 bonds to Rb, of 2.86 to 2.91 Å, lengthen by between 0.08 and 0.19 Å. Another bond of 1.55 Å, between one H and one O, shortens by 0.53 Å. Farther out, one H at 2.87 Å moves most, by 0.72 Å outwards.", "By these energies the crystal can't form from H₂ and O₂ at 1000 K and 1 bar (−0.71 eV for H and −1.10 eV for O), so, of the growths that its competing phases allow, the one that needs the least of those gases is taken, whether or not it is the best. These energies put the crystal 4 meV per atom above its competing phases of other formulas, which is within the functional's error, so it is taken as level with them, which narrows the chemical potentials' range or fixes them.", "At a charge of 0 the defect can capture an electron from the conduction-band bottom, which frees 5.71 eV. The atoms then move, by 4.3 amu^½ Å in mass-weighted distance, and give 1.68 eV to phonons, so the emission peaks at 4.03 eV. Of that relaxation, 0.38 eV is the correction for the cell's size, mostly for the ions' polarisation beyond it. The motion and its forces are only those within the cell. By the forces that set off that motion, the phonons' mean energy is 91 meV, and so the Huang–Rhys factor is 18. That makes the band 0.92 eV wide at half its height in the cold, and 0.95 eV at 300 K. The two states' parabolas cross 2.4 eV up, which is the classical barrier to capture without light. Any error in HSE06's gap passes into these energies. Stiff modes rule the phonons' mean energy, and far softer ones the atoms' motion, so that Huang–Rhys factor can't be trusted. The electron is taken from its band's edge, though by this method it first traps itself in this crystal, by 2.18 eV, which would lower the zero-phonon line by as much. In our tests in GaN, this method's emission peaks were 0.15 to 0.9 eV too low.", "By this method a hole also traps itself in the perfect crystal, by 1.53 eV, so no more than the rest of its depth binds it to the defect.", "With the Fermi level less than 2.74 eV below the conduction-band bottom its energy is below zero, so it would form until it had pushed the Fermi level back.", "HSE06 often makes so wide a gap too narrow, by a few tenths of an eV or, in the widest, by over 2 eV, so levels may lie further from one edge or both than is given, and one just inside the true gap may be missed. The edges' error also passes into the formation energies of charged states, and of those with a shallow or localised carrier."]}, "run_times": {"this_property": ["Our DFT code, r²SCAN single point (56 atoms, 12 k-points): 10 s on 16 vCPUs (AMD EPYC).", "Our DFT code, HSE06 single point with band energies (56 atoms, 12 k-points, bands at 2 k-points): 3.8 min on 32 vCPUs (AMD EPYC).", "Our DFT code, r²SCAN single point with band energies (56 atoms, 24 k-points, bands at 4 k-points): 12 s on 16 vCPUs (AMD EPYC).", "Our DFT code, r²SCAN DFPT Γ-point phonons, permittivity and Born charges with their ground state (56 atoms, 12 k-points, further k-points of its own for the field's response): 2.8 min on 16 vCPUs (AMD EPYC).", "pydefect, finite-size charge corrections, 14 runs: 2 to 3 s each on 4 vCPUs, summing to 35 s.", "Its runs, timed or not, include those on the perfect crystal, and any on an element, but not those behind its hull of competing phases."]}}